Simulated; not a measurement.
{"material": "amorphous Si₇₇N₂₃ at 2.402 g/cm³", "nominal_atomic_percent": {"N": 23.0, "Si": 77.0}, "how_its_cells_were_made": "Learned potentials (NEPs) cooled 6 melts of about 100 atoms (starting temperature 2800 to 3200 K) at 4.9 to 5.5 K/ps, at the stated density. Of several coolings of each, the amorphous one of lowest energy was annealed by the learned potential PET-MAD. The amorphous ones were 5 from NEP89 and 1 from the NEP fitted to PBEsol. VASP, in r²SCAN+rVV10 without spin, then relaxed each glass's atoms at 0 K. Springs hindered gas molecules from forming while it was hot. The density is an input. So fast a quench leaves far more dangling bonds than a real film has, and the composition may really crystallise or unmix.", "cell": "Number 6 of 6. One cell's values scatter about the glass's.", "atoms_in_the_cell": {"N": 24, "Si": 79}, "structure": {"method": "A learned potential's quench, last relaxed in r²SCAN+rVV10 by our DFT code.", "cubic_cell_side_angstrom": 12.088, "positions_angstrom": {"N": [[4.74, 1.21, 7.9], [0.78, 10.93, 10.26], [11.23, 0.44, 8.71], [8.04, 0.05, 0.34], [5.6, 9.91, 10.05], [3.66, 10.82, 7.37], [4.92, 7.5, 8.62], [10.13, 2.94, 7.97], [2.85, 9.25, 9.41], [9.47, 5.11, 0.24], [8.43, 4.23, 9.74], [7.81, 9.4, 11.76], [1.89, 0.64, 8.33], [3.58, 11.76, 10.16], [8.97, 1.32, 10.0], [6.31, 0.61, 10.26], [7.68, 2.78, 12.01], [2.61, 8.24, 6.84], [10.2, 11.01, 11.01], [3.29, 5.71, 6.87], [0.12, 9.25, 0.3], [4.14, 7.93, 11.38], [0.85, 10.27, 7.63], [7.33, 2.27, 8.06]], "Si": [[11.99, 6.31, 2.55], [3.51, 0.12, 8.45], [3.11, 3.58, 0.86], [5.01, 10.51, 6.32], [8.78, 11.22, 5.46], [0.71, 3.01, 10.49], [1.4, 1.96, 0.43], [6.04, 5.56, 11.33], [1.79, 5.42, 7.9], [0.36, 0.62, 5.52], [4.85, 1.79, 6.2], [2.25, 0.3, 2.01], [9.11, 8.47, 6.83], [3.53, 8.53, 3.69], [8.73, 2.71, 8.95], [8.54, 4.08, 3.14], [7.23, 2.79, 1.64], [8.94, 2.58, 4.91], [2.65, 6.95, 11.46], [7.26, 11.57, 3.75], [1.96, 5.63, 1.36], [3.08, 10.13, 1.98], [4.4, 8.66, 9.83], [5.11, 11.0, 1.04], [2.46, 9.63, 7.79], [1.39, 1.95, 7.28], [3.79, 4.7, 10.98], [7.83, 4.96, 6.5], [8.17, 0.69, 1.99], [11.12, 7.85, 9.86], [5.17, 11.45, 10.79], [6.36, 0.92, 8.52], [7.18, 9.15, 10.15], [6.44, 6.97, 9.47], [7.52, 8.0, 4.9], [8.58, 10.08, 8.52], [0.43, 5.21, 11.37], [11.74, 2.38, 1.97], [7.04, 2.81, 6.42], [10.37, 4.55, 1.76], [9.94, 10.01, 2.16], [7.83, 9.42, 3.04], [6.66, 9.16, 1.02], [10.53, 9.36, 5.25], [5.16, 0.01, 4.62], [11.59, 9.96, 10.91], [2.68, 2.6, 5.44], [1.28, 1.66, 3.66], [4.95, 3.08, 2.3], [2.57, 3.61, 9.17], [10.27, 0.72, 4.83], [8.1, 4.37, 11.45], [5.06, 5.04, 3.75], [7.1, 11.21, 7.2], [1.13, 6.76, 9.73], [4.07, 7.28, 7.08], [10.14, 6.78, 8.05], [8.96, 10.65, 0.1], [2.41, 10.47, 10.6], [1.78, 8.46, 5.28], [3.72, 4.61, 5.64], [5.23, 8.38, 5.35], [11.55, 2.19, 8.58], [11.71, 5.63, 6.65], [3.91, 6.63, 2.38], [8.2, 5.65, 8.68], [11.88, 7.17, 4.79], [7.3, 5.72, 4.36], [11.16, 8.17, 1.26], [4.47, 0.73, 2.5], [7.7, 1.21, 11.21], [0.6, 11.62, 8.69], [10.03, 3.93, 6.48], [10.42, 0.38, 2.55], [9.83, 11.93, 9.55], [0.46, 10.37, 5.91], [5.26, 7.34, 0.52], [10.54, 6.46, 11.76], [1.87, 9.05, 0.31]]}}, "density": {"method": "It's an input.", "g_per_cm3": 2.4}, "pressure": {"method": "The static pressure at that density, in r²SCAN+rVV10 by our DFT code.", "known_error": "It was within 1.5 GPa of VASP's in 19 films. It depends on the quench, and isn't a prediction of a deposited film's stress.", "gpa": -1.5}, "thermal_conductivity": {"method": "Calculated by the harmonic theory of Allen and Feldman, in r²SCAN+rVV10 without spin, by our plane-wave PAW DFT code. That relaxed the cell's atoms again at its volume, to 0.003 eV/Å, and found its force constants by perturbation theory, at 500 eV and the k-point (¼, ¼, ¼). They were interpolated to 4×4×4 wavevectors. The long-ranged forces of the Born charges are left out in this cell, where the filled and empty levels at that k-point, which may be a defect's, lie within 0.5 eV, and the levels there are smeared by 0.05 eV. A mode's diffusivity sums its couplings to the others by the heat flux, and we gave that sum's delta function a Gaussian's standard deviation of 1.2 meV, which is four spacings of the lower half of the modes. The modes have Bose–Einstein statistics, and the structure is frozen at every temperature. Anharmonicity, the long free paths of sound waves, any electrons' heat and a film's interfaces are left out.", "known_error": "It failed its check, and can read far too low. For 17 films of silicon nitride, silicon and carbon at room temperature, it gave a median 0.7 of the measured value, and 0.4 to 1.0 for eight in ten. It told them apart no better than one constant does. Hydrogenated silicon came out at a third of the measured value, and a bulk diamond-like carbon at under a tenth. Three carbon films read 0.8 to 1.5 at room temperature, and 0.4 to 0.9 at 100 K.", "cautions": ["Some of these results are doubtful; see the notes after them."], "at_300_k_w_per_m_k": 0.756, "along_x_y_and_z_at_300_k_w_per_m_k": [0.802, 0.753, 0.713], "by_temperature_w_per_m_k": {"100 K": 0.413, "150 K": 0.567, "200 K": 0.66, "250 K": 0.718, "300 K": 0.756, "400 K": 0.799, "500 K": 0.822, "600 K": 0.835}, "notes_on_the_results": {"cautions": ["In this cell, halving or doubling the Gaussian changes the value at 100 K by 15%."]}}, "run_times": ["r²SCAN+rVV10 relaxation, perturbation theory and Allen–Feldman sums in our DFT code (103 atoms): 700 s on 16 vCPUs (AMD EPYC)."]}